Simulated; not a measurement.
{"formula": "Ca3Al2Si3O12", "space_group": "Ia-3d", "property": "the elastic constants, and the bulk, shear and Young's moduli", "method": {"name": "small strains, starting from the crystal as relaxed in r²SCAN+rVV10", "program": "our DFT code", "run_in": "r²SCAN+rVV10", "as_run": ["Our DFT code strained the relaxed crystal, in r²SCAN+rVV10."], "in_general": "The cell is strained slightly along each independent direction, its atoms are relaxed, and the elastic constants are read from the stresses, in the ground state's own method and magnetic order. The moduli are Hill's means for a dense polycrystal at 0 K. They say how a perfect crystal gives at first, and nothing of when it yields or breaks. Our DFT code, VASP or ABINIT gives the forces and stresses, and our own scripts fit the constants to them. Outside our DFT code they also relax the atoms, and they correct VASP's stress for its cutoff."}, "notes": ["Our DFT code strained the relaxed crystal, in r²SCAN+rVV10."], "values": {"bulk_modulus_in_GPa": 175, "shear_modulus_in_GPa": 110, "Young's_modulus_in_GPa": 274}, "structure": {"cell": {"a": 11.816}, "sites": [["Ca", "24c", 0.125, 0, 0.25], ["Al", "16a", 0, 0, 0], ["Si", "24d", 0.375, 0, 0.25], ["O", "96h", 0.0382, 0.0455, 0.6511]], "relaxed_in": "r²SCAN+rVV10", "starting_structure": "a measured one from the Crystallography Open Database"}, "notes_on_the_results": {"notes": ["Elastic constants in GPa (atoms relaxed under strains of about 1%): C₁₁ = 333, C₁₂ = 95.8, C₄₄ = 105.", "A polycrystal, by Hill's mean: bulk modulus 175 GPa, shear modulus 110 GPa, Young's modulus 274 GPa, Poisson's ratio 0.24."]}, "run_times": {"this_calculation": ["Our DFT code, r²SCAN+rVV10 relaxation in a fixed cell for the elastic constants, 2 runs (80 atoms, 3×3×3 k-mesh, 5 steps): 37 to 39 s each on 16 vCPUs (AMD EPYC)."]}}